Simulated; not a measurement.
{"formula": "Fe2Zn", "space_group": "P-3m1", "property": "relaxed structure and formation energy", "method": {"name": "r²SCAN", "program": "dft", "known_error": "On magnetic metals in our tests, it missed measured formation enthalpies by 0.08 eV per atom and volumes by 2% on average. Its competing phases and elements may have used one too. Put on one zero, their energies agreed within 0.13 meV per atom in nine of ten, but about one magnetic run in fifty ended in another state."}, "notes": ["A learned potential took the relaxation's first steps, and DFT finished it. No distortion of lower symmetry was looked for, except any that an order of spins or orbitals brings, so the crystal may be unstable against one.", "The hull is built from a list of measured and predicted phases of these elements, in the same method. Most of those were relaxed by a learned potential and then loosely by DFT, which in a few left the potential's cell as it was.", "In our tests the cohesive energies of 22 transition metals missed by 0.4 eV per atom on average, and a compound carries its elements' errors in proportion.", "The states at the Fermi level are averaged over about 0.1 eV.", "The formation energy is relative to ferromagnetic bcc Fe and hcp Zn.", "Our list of phases has no other structure of this formula, so none was compared.", "r²SCAN puts the magnetic metals Cr, Fe and Co too low in energy beside many of their compounds, so one that has been made can seem unstable, most of all where that element is among its competing phases. In our tests, the formation energies of CoSb, Co₂P, Zr₂Co, HfCo₂, FeGe, FeSi and Cr₃Si lay about 0.1 to 0.2 eV per atom above measured ones, but those of Pt's alloys with Cr or Fe (CrPt₃, FePt, FePt₃ and Fe₃Pt) lay about as far below.", "r²SCAN can give a metal moments that are too large, or that the real one lacks, and can choose the wrong order."], "structure": {"cell": {"a": 4.097, "c": 2.491}, "sites": [["Fe", "2d", "1/3", "2/3", 0.3612], ["Zn", "1a", 0, 0, 0]], "relaxed_in": "r²SCAN", "before_relaxation": {"source": "a calculated one from the Alexandria database", "space_group": "P-3m1", "cell": {"a": 4.097, "c": 2.5}, "sites": [["Fe", "2d", "1/3", "2/3", 0.3661], ["Zn", "1a", 0, 0, 0]]}}, "values": {"formation_energy_eV_per_atom": 0.032, "energy_above_hull_meV_per_atom": 46, "cohesive_energy_eV_per_atom": 3.57, "band_gap_eV": 0.0, "states_at_fermi_level_per_eV_per_atom": 0.53, "unenhanced_sommerfeld_coefficient_mJ_per_K2_per_mol_of_atoms": 1.24, "density_g_per_cm3": 8.12, "volume_Å3_per_atom": 12.07, "magnetic_order": "ferromagnetic", "kind_of_order_is_decided_in_this_method": true, "net_moment_μB_per_formula_unit": 4.76, "dimensions_of_bonding": 3, "is_polar": false, "nearest_neighbours_Å": {"Fe–Fe": 2.46, "Zn–Zn": 2.49}, "neighbours": {"Fe": "5 Fe (3 at 2.46 and 2 at 2.49 Å) and 6 Zn (3 at 2.53 and 3 at 2.85 Å)", "Zn": "2 Zn at 2.49 Å and 12 Fe (6 at 2.53 and 6 at 2.85 Å)"}, "lowest_mixture_of_other_formulas": [{"formula": "Fe", "share_of_atoms": 0.518}, {"formula": "Fe4Zn9", "space_group": "I-43m", "share_of_atoms": 0.481, "formation_energy_eV_per_atom": -0.031, "structure_is_from": "the Materials Project"}], "energy_above_that_mixture_meV_per_atom": 46}, "notes_on_the_results": {"notes": ["The relaxed crystal is itself among the listed phases, one from Alexandria."]}, "run_times": {"relaxation_and_ground_state": ["The learned potential PET-OMat, first guess at the structure, which DFT may not use (3 atoms): 8 s on 4 vCPUs (Intel Xeon).", "r²SCAN single point, 8 runs: from 5 s (3 atoms, 243 k-points, spin-polarised) to 21 s (12 atoms, 400 k-points, spin-polarised, light settings) on 4 vCPUs (AMD EPYC), summing to 91 s.", "r²SCAN single point, 6 runs (spin-polarised): from 9 s (6 atoms, 800 k-points, light settings) to 14 s (12 atoms, 768 k-points, light settings) on 16 vCPUs (AMD EPYC), summing to 67 s.", "r²SCAN relaxation (3 atoms, 1,125 k-points, spin-polarised, 6 steps): 15 s on 4 vCPUs (AMD EPYC).", "r²SCAN relaxation, 5 runs (spin-polarised): from 11 s (6 atoms, 504 k-points, 8 steps) to 19 s (3 atoms, 6,561 k-points, 6 steps) on 16 vCPUs (AMD EPYC), summing to 71 s.", "r²SCAN single point (6 atoms, 800 k-points, spin-polarised, light settings): 64 s on 4 vCPUs (AMD EPYC).", "r²SCAN single point (6 atoms, 800 k-points, spin-polarised, light settings): 19 s on 16 vCPUs (AMD EPYC).", "r²SCAN relaxation, with its SCF unconverged (6 atoms, 486 k-points, spin-polarised): 26 s on 16 vCPUs (AMD EPYC).", "r²SCAN relaxation, 2 runs (6 atoms, 486 k-points, spin-polarised): 11 s (2 steps) and 3.1 min (16 steps) on 16 vCPUs (AMD EPYC).", "r²SCAN single point with band energies (3 atoms, 6,561 k-points, bands at 642 k-points, spin-polarised): 14 s on 16 vCPUs (AMD EPYC).", "Together these used 2.0 vCPU-hours."]}}